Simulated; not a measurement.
{"formula": "NaCeCl4", "space_group": "P-1", "property": "Bader charges", "method": {"name": "r²SCAN+U (U = 1 eV on Ce), with Bader's analysis of the density", "program": "our DFT code", "known_error": "In our tests on over 100 crystals, our DFT code's and VASP's mean charges of an element differed by 0.01 e in the median, and by about 0.3 e at most, in perchlorates, where our DFT code's match a calculation with all the electrons."}, "notes": ["A Bader charge is not an oxidation state: in a salt it's usually smaller, and in an alloy it also counts how the atoms share the space.", "Our own script averages the atoms' charges, and gives any maximum of the density on a bond between two like atoms of a non-metal or metalloid to those atoms.", "The remaining notes are on the crystal's structure and ground state.", "In our tests on UO₂, CeO₂ and CeF₃, the gap in r²SCAN+U was about 1 to 3 eV too narrow (against the measured gaps in Chen and Kaltsoyannis, J. Phys. Chem. C 126, 11426, 2022; Lukens et al., Chemical Science, 2023; and Itoh et al., Journal of Luminescence, 2009).", "r²SCAN+U can choose the wrong magnetic order, or give one to a crystal that really has none."], "caution": "The crystal's structure or ground state is in some doubt; see the notes after the results.", "values": {"mean_charges_e": {"Na": 0.9, "Ce": 2.11, "Cl": -0.75}, "mean_basin_volumes_Å3": {"Na": 9.9, "Ce": 19.9, "Cl": 33.3}}, "structure": {"cell": {"a": 6.797, "b": 6.918, "c": 7.056, "alpha": 89.84, "beta": 88.45, "gamma": 80.22}, "sites": [["Na", "2i", 0.2248, 0.1867, 0.04], ["Ce", "2i", 0.2146, 0.702, 0.4446], ["Cl", "2i", 0.056, 0.4937, 0.7519], ["Cl", "2i", 0.0755, 0.9928, 0.7259], ["Cl", "2i", 0.4084, 0.7976, 0.1297], ["Cl", "2i", 0.4213, 0.3087, 0.375]], "relaxed_in": "r²SCAN+U (U = 1 eV on Ce)", "starting_structure": "a guess, made by putting other elements into another crystal's structure, and relaxing or resizing it with learned potentials"}, "ground_state": {"method": "r²SCAN+U", "program": "our DFT code", "energy_above_hull_meV_per_atom": 26, "magnetic_order": "ferromagnetic", "kind_of_order_is_decided_in_this_method": false}, "notes_on_the_results": {"notes": ["The remaining notes are on the crystal's structure and ground state.", "Learned potentials relaxed some other structures of this formula and put them higher, and DFT didn't calculate them, so one may still be lower.", "The magnetic order is undecided, since the lowest states are too close to rank with confidence.", "The gap depends on the order: in r²SCAN+U and on the same k-points, another state, with opposed spins and no net moment, has a gap that is 0.11 eV wider."]}, "run_times": {"this_property": ["Our DFT code, r²SCAN+U single point with Bader charges (12 atoms, 144 k-points, spin-polarised): 1.7 min on 16 vCPUs (Intel Xeon)."]}}